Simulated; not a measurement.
{"formula": "GeP", "space_group": "I4mm", "property": "surface energy and work function", "of": {"face": "(1 0 1)", "terminations": ["Ge, with P at 1.25 Å beneath it as cut", "P, with Ge at 1.25 Å beneath it as cut"]}, "method": {"name": "r²SCAN on a slab", "program": "dft", "known_error": "In our r²SCAN tests, work functions were 0.2 eV too low on average and up to 0.7 (37 faces of 16 crystals), and five elements' mean surface energies within 21% of measurement; compounds' are untested."}, "notes": ["The surface stress is rough: in our test on one face of a metal, it went from 0.8 to 1.9 N/m with the mesh and the thickness.", "The cut breaks 16.8 Ge–P (2.55 Å) bonds per nm², for the two new faces together.", "The slab's two sides differ, so its energy and stress are their means, and any pair of numbers is in the order of the terminations.", "The slab is bare and stoichiometric. A learned potential (PET-OMat) chose its cut and starting positions, from which r²SCAN relaxed it, with its middle held. A reconstruction may have been missed, and no other thickness was tried.", "The remaining notes are on the crystal's structure and ground state.", "A real form can lie above another if it is made at high pressure or temperature. DFT can also misrank two forms, as r²SCAN puts rutile above anatase, and hcp Co above bcc."], "caution": "Some of these results are doubtful; see the notes after them.", "structure": {"cell": {"a": 3.538, "c": 5.714}, "sites": [["Ge", "2a", 0, 0, 0], ["P", "2a", 0, 0, 0.4169]], "relaxed_in": "r²SCAN", "starting_structure": "a calculated one from the Materials Project", "slab": {"atoms": 10, "thickness_A": 15.0, "surface_cell": {"a": 3.54, "b": 3.8, "gamma": 117.8}}}, "values": {"mean_surface_energy_J_per_m2": 0.34, "work_function_eV": [4.84, 4.62], "mean_tensile_surface_stress_averaged_over_directions_N_per_m": 1.1, "outer_atoms_move_out_from_slab_middle_A": [{"Ge": 0.11}, {"P": 0.21}]}, "ground_state": {"method": "r²SCAN", "program": "dft", "energy_above_hull_meV_per_atom": 102, "magnetic_order": "none"}, "notes_on_the_results": {"notes": ["Relaxing moves P atoms by up to 1.9 Å, so the values are of a face that has rearranged, and may no longer end as it was cut.", "The atoms of so soft a crystal can stay where the learned potential left them, with forces under the limit, so the outer atoms' moves are unsure.", "The remaining notes are on the crystal's structure and ground state.", "The crystal lies 102 meV per atom above another structure of this formula, a measured one (COD 1562070) in space group C2/m, whose strongest bonds, judged by their lengths, form layers."]}, "run_times": {"this_property": ["The learned potential PET-OMat, first guess at the structure, which DFT may not use (2 atoms): 7 s on 4 vCPUs (AMD EPYC).", "The learned potential PET-OMat, screening and relaxations of candidate slabs, 3 runs (at most 112 atoms): from 14 s (1 face) to 1.7 min (12 faces) on 16 vCPUs, summing to 2.5 min.", "r²SCAN relaxation in a fixed cell, 3 runs (cell with vacuum): from 11 s (10 atoms, 121 k-points, 4 steps) to 29 s (18 atoms, 77 k-points, 4 steps) on 16 vCPUs (AMD EPYC), summing to 56 s.", "r²SCAN single point, 4 runs: from 7 s (10 atoms, 256 k-points, cell with vacuum) to 67 s (18 atoms, 160 k-points, cell with vacuum) on 16 vCPUs, summing to 1.7 min.", "r²SCAN single point, 2 runs (2 atoms): 26 s (5,850 k-points) and 53 s (5,632 k-points) on 4 vCPUs (AMD EPYC).", "Together these used 88 vCPU-minutes.", "These runs were for 3 cuts of its faces together."]}}